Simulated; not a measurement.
{"material": "PtSeTe on HfSe₂", "family": "stacked monolayers of transition-metal dichalcogenides", "design": {"first": "HfSe2", "second": "PtSeTe"}, "what": "The band offsets of one monolayer on another. The barrier for an electron is the second sheet's conduction edge less the first's, and for a hole the first's valence edge less the second's. Where a sheet's two faces are of different elements, the one named last faces the other sheet. A polar sheet's free structure may be given either way up. No sheet's stability was tested. Structures are Cartesian, in Å.", "method": "Each free sheet is relaxed in r²SCAN+rVV10 within its structure type, after a rough relaxation in PBEsol. Its band edges against the vacuum are HSE06's, with r²SCAN's shift by spin–orbit coupling. A slightly strained common cell, relaxed in r²SCAN+rVV10, adds the dipole that joining makes. It stands for a twisted or incommensurate stack, on which the spacing and binding depend. The sheets' mixing of states and screening of each other are left out, as are excitons, and an alloy is one ordered cell. All is in VASP, without spin polarisation.", "check_against_measurements": {"summary": "Five measured barriers for electrons, all between dichalcogenides of Mo, W or Pt, were missed by 0.07 eV on average, and the difference between two that share a sheet by 0.13 eV, against 0.29 for predicting no change. Three are differences of excitons' energies that neglect their binding, so are probably too small (Baranowski 2017, Catanzaro 2023, Zhao 2024), one is converted from a valence offset (Li 2021, with Goryca 2019's gaps), and the only one from tunnelling spectra was missed by 0.26 eV (Zhang 2025). No polar sheet, no sheet of Zr, Hf or Pd, and no gap or binding energy was checked.", "properties": {"barrier for electrons": {"bar": "missed, with only five measured junctions and four independent changes, where it asks for six of each (their error in a change was 0.13 eV, against 0.29 for predicting none)", "least_change_taken_as_resolved": "0.3 eV"}}, "failed": {"barrier for holes": "an error in a change of 1.12 eV, against a bar of 0.35 and 1.07 for predicting no change, mostly through three doubtful measurements among nine"}}, "caution": "Some of these results are doubtful; see the notes after them.", "first": {"name": "HfSe2", "formula": "HfSe2", "structure_type": "octahedra, like CdI₂", "edges_against_the_facing_vacuum_eV": {"r2SCAN": {"valence": -5.887, "conduction": -4.928}, "HSE06": {"valence": -6.115, "conduction": -4.794}, "HSE06_with_spin_orbit_shift": {"valence": -5.924, "conduction": -4.792}}, "edges_in_this_cell's_zone": ["Γ", "M"], "gap_eV": 1.132, "least_direct_gap_eV": 2.052, "vacuum_rise_from_far_to_facing_side_eV": -0.0, "before_relaxing": {"symbols": ["Se", "Hf", "Se"], "cell": [[3.861, 0.0, 0.0], [-1.9305, 3.343724, 0.0], [0.0, 0.0, 17.046895]], "positions": [[-0.0, 2.229149, 7.0], [0.0, 0.0, 8.523448], [1.9305, 1.114575, 10.046895]]}, "relaxed": {"symbols": ["Se", "Hf", "Se"], "cell": [[3.752469, 0.0, 0.0], [-1.876235, 3.249734, 0.0], [0.0, 0.0, 17.114778]], "positions": [[-0.0, 2.166489, 7.0], [-0.0, 0.0, 8.557389], [1.876235, 1.083245, 10.114778]]}}, "second": {"name": "PtSeTe", "formula": "PtTeSe", "structure_type": "octahedra, like CdI₂", "edges_against_the_facing_vacuum_eV": {"r2SCAN": {"valence": -4.976, "conduction": -3.849}, "HSE06": {"valence": -5.115, "conduction": -3.682}, "HSE06_with_spin_orbit_shift": {"valence": -4.844, "conduction": -3.713}}, "edges_in_this_cell's_zone": ["Γ", "0.82 Å⁻¹ from Γ"], "gap_eV": 1.131, "least_direct_gap_eV": 1.656, "vacuum_rise_from_far_to_facing_side_eV": -0.883, "before_relaxing": {"symbols": ["Se", "Pt", "Te"], "cell": [[3.6608, 0.0, 0.0], [-1.8304, 3.170346, 0.0], [0.0, 0.0, 17.188142]], "positions": [[-0.0, 2.113564, 7.0], [0.0, 0.0, 8.444454], [1.8304, 1.056782, 10.188142]]}, "relaxed": {"symbols": ["Se", "Pt", "Te"], "cell": [[3.832608, 0.0, 0.0], [-1.916304, 3.319136, 0.0], [0.0, 0.0, 16.727501]], "positions": [[-0.0, 2.212757, 7.0], [-0.0, 0.0, 8.309944], [1.916304, 1.106379, 9.727501]]}}, "alignment": "type II, with electrons in HfSe₂ and holes in PtSeTe, 0.20 eV apart", "barriers_from_first_into_second_eV": {"electron": 0.93, "hole": -0.93}, "stack": {"principal_strains": [[0.0107, 0.0107], [-0.0104, -0.0104]], "spacing_A": 3.613, "rigid_binding_meV_per_A2": 14.28, "rise_of_second_sheet_by_the_dipole_eV": -0.15, "before_relaxing": {"symbols": ["Se", "Hf", "Se", "Se", "Hf", "Se", "Se", "Hf", "Se", "Se", "Hf", "Se", "Se", "Hf", "Se", "Se", "Hf", "Se", "Se", "Hf", "Se", "Se", "Pt", "Te", "Se", "Pt", "Te", "Se", "Pt", "Te", "Se", "Pt", "Te", "Se", "Pt", "Te", "Se", "Pt", "Te", "Se", "Pt", "Te"], "cell": [[10.034674, 0.0, 0.0], [5.017336, 8.690283, 0.0], [0.0, 0.0, 23.271279]], "positions": [[10.034673, 5.793522, 7.0], [8.601149, 7.448814, 8.557389], [7.884386, 5.379698, 10.114778], [3.583811, 4.552053, 7.0], [12.184961, 6.207345, 8.557389], [11.468199, 4.138229, 10.114778], [7.167624, 3.310584, 7.0], [5.734099, 4.965876, 8.557389], [5.017337, 2.89676, 10.114778], [10.751436, 2.069115, 7.0], [9.317912, 3.724407, 8.557389], [8.601149, 1.655291, 10.114778], [4.300574, 0.827646, 7.0], [2.86705, 2.482938, 8.557389], [2.150287, 0.413822, 10.114778], [12.901723, 8.27646, 7.0], [6.450862, 1.241469, 8.557389], [10.751436, 7.862636, 10.114778], [6.450861, 7.034991, 7.0], [0.0, 0.0, 8.557389], [4.300574, 6.621167, 10.114778], [12.494961, 5.549699, 16.271279], [11.778199, 7.618814, 14.961335], [10.344674, 5.963521, 13.543778], [8.911149, 4.30823, 16.271279], [8.194386, 6.377345, 14.961335], [6.760862, 4.722052, 13.543778], [1.743525, 1.825292, 16.271279], [11.061437, 3.894407, 14.961335], [9.627912, 2.239115, 13.543778], [5.327337, 3.066761, 16.271279], [4.610574, 5.135876, 14.961335], [3.17705, 3.480584, 13.543778], [8.194387, 0.583823, 16.271279], [7.477624, 2.652938, 14.961335], [6.0441, 0.997646, 13.543778], [9.627911, 8.032637, 16.271279], [3.893812, 1.411469, 14.961335], [7.477624, 8.446459, 13.543778], [6.044099, 6.791168, 16.271279], [0.31, 0.17, 14.961335], [13.928486, 7.20499, 13.543778]]}, "relaxed": {"symbols": ["Se", "Hf", "Se", "Se", "Hf", "Se", "Se", "Hf", "Se", "Se", "Hf", "Se", "Se", "Hf", "Se", "Se", "Hf", "Se", "Se", "Hf", "Se", "Se", "Pt", "Te", "Se", "Pt", "Te", "Se", "Pt", "Te", "Se", "Pt", "Te", "Se", "Pt", "Te", "Se", "Pt", "Te", "Se", "Pt", "Te"], "cell": [[10.034674, 0.0, 0.0], [5.017336, 8.690283, 0.0], [0.0, 0.0, 23.467323]], "positions": [[10.035968, 5.793544, 7.000029], [8.601319, 7.448284, 8.539875], [7.889144, 5.382938, 10.083983], [3.583196, 4.550117, 7.000247], [12.184088, 6.206806, 8.5402], [11.465579, 4.137996, 10.090429], [7.16702, 3.310852, 7.00092], [5.734922, 4.965821, 8.538957], [5.018417, 2.897029, 10.088457], [10.750527, 2.070645, 7.0], [9.318796, 3.724571, 8.53978], [8.596632, 1.653284, 10.081754], [4.301624, 0.828229, 7.001069], [2.866387, 2.48439, 8.53877], [2.148006, 0.418781, 10.074154], [12.900854, 8.276405, 7.000478], [6.450508, 1.240687, 8.537262], [10.752146, 7.86115, 10.088496], [6.451527, 7.034352, 7.000412], [-0.00027, 0.000101, 8.541278], [4.30308, 6.61614, 10.074139], [12.494681, 5.551281, 16.467323], [11.775713, 7.619409, 15.138759], [10.34388, 5.961439, 13.690242], [8.911703, 4.305587, 16.466991], [8.194958, 6.374655, 15.139448], [6.758065, 4.720273, 13.694983], [1.744621, 1.826428, 16.466702], [11.062676, 3.8954, 15.13853], [9.634027, 2.243074, 13.696605], [5.327991, 3.066772, 16.465055], [4.610132, 5.136075, 15.138253], [3.175289, 3.482447, 13.690957], [8.194096, 0.583331, 16.465652], [7.477794, 2.651936, 15.136005], [6.044837, 0.997694, 13.690407], [9.626522, 8.032968, 16.466417], [3.894682, 1.413013, 15.136632], [7.480237, 8.440867, 13.703258], [6.044269, 6.790972, 16.46627], [0.310464, 0.17071, 15.13972], [13.924106, 7.209193, 13.703132]]}}, "notes_on_the_results": {"warnings": ["Whatever its alignment is said to be, the junction has next to no gap, by HSE06's or r²SCAN's edges or at the k-points of the strained stack. Electrons can then cross between the sheets, which the stack's coarse k-mesh counts badly, so the dipole, the barriers and the type of alignment are unreliable."]}, "run_times": ["r²SCAN+rVV10 relaxation of a free sheet in VASP, on 9×9 k-points (3 atoms): 416 s on 16 vCPUs (AMD EPYC).", "r²SCAN and HSE06 bands of a free sheet in VASP, on 12×12 k-points, 2 runs (3 atoms): 87 to 106 s each on 16 vCPUs (Intel Xeon).", "r²SCAN bands of a free sheet with spin–orbit coupling in VASP, on 24×24 k-points, 2 runs (3 atoms): 241 to 518 s each on 16 vCPUs (AMD EPYC).", "r²SCAN+rVV10 relaxation of a free sheet in VASP, on 8×8 k-points (3 atoms): 278 s on 16 vCPUs (AMD EPYC).", "r²SCAN+rVV10 search for the stack's spacing in VASP, on 2×2 k-points (42 atoms): 1,363 s on 16 vCPUs (AMD EPYC).", "r²SCAN+rVV10 relaxation of the stack in VASP, on 2×2 k-points (42 atoms): 1,225 s on 16 vCPUs (AMD EPYC).", "r²SCAN+rVV10 energy and dipole of the stack in VASP, on 2×2 k-points (42 atoms): 843 s on 16 vCPUs (AMD EPYC).", "r²SCAN+rVV10 energy and dipole of the stack's lower sheet in VASP, on 2×2 k-points (21 atoms): 690 s on 16 vCPUs (AMD EPYC).", "r²SCAN+rVV10 energy and dipole of the stack's upper sheet in VASP, on 2×2 k-points (21 atoms): 283 s on 16 vCPUs (AMD EPYC)."]}